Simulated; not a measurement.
{"formula": "Tl3CeY2Te6", "space_group": "C2/m", "property": "a calculation that gave no result", "of": {"calculation": "an absorption spectrum", "settings": {"gap": "HSE06", "wavelength": 589, "thickness": 500}}, "method": {"name": "an absorption spectrum, for the crystal as relaxed in r²SCAN+rVV10", "program": "dft"}, "notes": ["The remaining notes are on the crystal's structure and ground state.", "r²SCAN leaves the 4f electron of trivalent Ce at the Fermi level, which can make an insulator a metal. A partly filled 4f shell has several states in r²SCAN, and a calculation can end in one that is up to 0.1 eV per atom above the lowest.", "r²SCAN+rVV10 can choose the wrong magnetic order, or give one to a crystal that really has none."], "caution": "The crystal's structure or ground state is in some doubt; see the notes after the results.", "structure": {"cell": {"a": 7.75, "b": 13.418, "c": 8.473, "beta": 107.75}, "sites": [["Tl", "2a", 0, 0, 0], ["Tl", "4g", 0, 0.3362, 0], ["Ce", "2d", 0, 0.5, 0.5], ["Y", "4h", 0, 0.1671, 0.5], ["Te", "4i", 0.2296, 0, 0.7163], ["Te", "8j", 0.2443, 0.3289, 0.7193]], "relaxed_in": "r²SCAN+rVV10", "starting_structure": "a calculated one from the Alexandria database"}, "ground_state": {"method": "r²SCAN+rVV10", "program": "dft", "energy_above_hull_meV_per_atom": 2, "magnetic_order": "antiferromagnetic", "kind_of_order_is_decided_in_this_method": false}, "notes_on_the_results": {"notes": ["The electrons settled in another state when the spectrum was calculated.", "The remaining notes are on the crystal's structure and ground state.", "The magnetic order is undecided, since the states that were compared may fill their orbitals differently.", "Beside the open 4f shell of trivalent Ce, the gap in r²SCAN+rVV10 usually opens at the 4f levels, and one of this size was typically a third of HSE06's in our tests."]}, "run_times": {"this_calculation": ["r²SCAN+rVV10 single point with independent-particle optics (24 atoms, 50 k-points, 187 empty bands, k·p interpolation between the k-points, spin-polarised): 68 min on 32 vCPUs (Intel Xeon)."]}}